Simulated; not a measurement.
{"formula": "Na3Sb", "space_group": "P6_3/mmc", "property": "an insulator's quasiparticle gap, as photoemission measures it", "method": {"name": "G₀W₀, starting from the crystal as relaxed in r²SCAN+rVV10", "program": "dft", "settings": {"start": "r²SCAN"}, "as_run": ["G₀W₀ from r²SCAN, by the DFT code, on the structure that r²SCAN+rVV10 relaxed in the DFT code, with the screening's full dependence on frequency and without spin–orbit coupling or phonons."], "by_quantity": ["band gap, least direct gap: G₀W₀ from r²SCAN"], "in_general": "One step of many-body perturbation theory corrects a starting functional's band edges for screened exchange and correlation. Excitons, phonons and spin–orbit coupling, which usually lower absorption edges, are left out. Started from r²SCAN it averaged 0.1 eV above 24 simple solids' measured gaps, and started from HSE06 0.3, scattering by 0.2. From r²SCAN, shallow filled d levels left gaps too narrow, by 1.4 eV in CuCl and 0.5 in ZnO, probably partly because our basis is incomplete. The DFT code calculates the quasiparticle levels. Our own scripts extrapolate them in plane waves and k-points, interpolate the corrections onto the crystal's denser bands, and for heavy atoms may estimate spin–orbit coupling from its effect in r²SCAN."}, "notes": ["G₀W₀ from r²SCAN, by the DFT code, on the structure that r²SCAN+rVV10 relaxed in the DFT code, with the screening's full dependence on frequency and without spin–orbit coupling or phonons."], "structure": {"cell": {"a": 5.305, "c": 9.436}, "sites": [["Na", "2b", 0, 0, 0.25], ["Na", "4f", "1/3", "2/3", 0.5832], ["Sb", "2c", "1/3", "2/3", 0.25]], "relaxed_in": "r²SCAN+rVV10", "starting_structure": "a measured one from the Crystallography Open Database"}, "values": {"band_gap_by_G₀W₀_from_r²SCAN_in_eV": 1.49, "least_direct_gap_by_G₀W₀_from_r²SCAN_in_eV": 1.49, "excess_of_the_least_direct_gap_over_the_band_gap_by_G₀W₀_from_r²SCAN_in_eV": 0}, "notes_on_the_results": {"notes": ["Band gap by G₀W₀: 1.49 eV, direct, at Γ.", "In r²SCAN without rVV10, G₀W₀'s two edge states lie 1.02 eV apart. With bare exact exchange in place of r²SCAN's exchange and correlation they would lie 5.2 eV apart, so screening takes back 3.7 eV. The quasiparticles' weights Z are 0.73 at the top and 0.77 at the bottom.", "Convergence: 75 k-points, with the screening and the empty bands cut off at 100 eV, give an unconverged 1.41 eV. Extrapolating the mesh, from 48 and 75 points, changes that by +0.03 eV. Extrapolating the basis, by runs with harder PAW files and cutoffs of up to 260 eV on a coarser mesh, and by a remainder that is fitted to higher cutoffs in small cells, changes it by +0.05 eV. The numerical error is about ±0.06 eV, mostly from the basis.", "Spin–orbit coupling narrows r²SCAN's gap by 0.17 eV, and with its effect on each edge G₀W₀ would give about 1.32 eV."], "on_the_method": {"caveats": ["The numerical error is about ±0.06 eV, mostly from the basis."], "uncertainty_of_the_calculation": {"band gap": "0.06 eV"}}}, "run_times": {"this_calculation": ["G₀W₀@r²SCAN quasiparticle energies with their ground state, 4 runs (8 atoms): from 7 s (4 k-points, 564 bands, 100 eV screening cutoff) to 25 s (48 k-points, 564 bands, 100 eV screening cutoff) on 4 vCPUs (Intel Xeon), summing to 63 s.", "G₀W₀@r²SCAN quasiparticle energies with their ground state, 2 runs (8 atoms): 20 s (75 k-points, 564 bands, 100 eV screening cutoff) and 28 s (4 k-points, 2,237 bands, 260 eV screening cutoff) on 16 vCPUs.", "r²SCAN+rVV10 single point with band energies (8 atoms, 144 k-points, bands at 10 k-points): 8 s on 4 vCPUs (Intel Xeon).", "r²SCAN single point, 2 runs (8 atoms): 5 s (75 k-points) and 6 s (196 k-points) on 4 vCPUs (Intel Xeon).", "r²SCAN single point with band energies, 2 runs (8 atoms, 75 k-points): 4 s (bands at 3 k-points) and 7 s (bands at 48 k-points) on 4 vCPUs (Intel Xeon).", "r²SCAN+SOC single point with band energies (8 atoms, 75 k-points, with a search for the band edges over many further k-points): 6 s on 16 vCPUs (AMD EPYC).", "Together these used 21 vCPU-minutes."]}}